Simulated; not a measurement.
{"step": "AlH3(N(CH3)3)* → AlH2(N(CH3)3)* + H*", "covered_by": "N(CH3)2*, 4 in the cell, or 3.6 a nm²", "face": "Mo(110)", "about": "Part of a network of reactions for the thermal atomic layer deposition of Mo on itself. The slab was cut from the crystal at rev-vdW-DF2's lattice (a = 3.149 Å), and is 6.7 Å thick, with its lowest 50% of atoms held. In rev-vdW-DF2's tests of this slab with Cl, CO and an adatom, a finer k-mesh than the energies' moved an energy of adsorption by up to 0.03 eV (1.5%), a wider cell (where the site was the same) by 0.02 eV (0.8%), and more held layers by 0.02 eV (0.9%), where the percentages are of those energies' mean size. ", "method": "Plane-wave PAW DFT in our DFT code. rev-vdW-DF2 made the structures and vibrations, from starts that learned potentials proposed, and r²SCAN+rVV10, optB88-vdW and RPBE are single points on those structures. optB88-vdW is close kin to rev-vdW-DF2, so their agreement shows little. RPBE has no dispersion, so it binds large fragments too weakly, to the slab and to each other. A star marks what is adsorbed. Energies are electronic, with no zero-point energy unless they say so. PET-MAD ran with D3 dispersion. The slab is Mo64, with its lowest 32 atoms held, in a cell of 1.12 nm² by 25 Å, with a dipole correction. Its k-mesh is 2×2 shifted for structures and 3×3 for energies, which are extrapolated from a Gaussian smearing of 0.2 eV. Each energy had a search for lower electronic states. rev-vdW-DF2's also tested for a magnet, and the other methods have spin only where it found one. In a bond or a structure the slab's atoms are marked (s) and the layer's (l), and z is from the slab's highest atom under the layer alone. Atoms count as bonded within 1.22 times the sum of their covalent radii plus 0.1 Å, and hollows of different stacking aren't told apart. Wavenumbers are with the slab held still, so by the reduced mass the stretch of a bond to one of its atoms is too low, by up to about half where that atom is much the lighter. The layer is held still too, so the stretch of a heavy atom's bond to one of its light atoms can be several times too low. The layer's copies are spectators, and whatever the equation names is added to them. Every structure has that same count, which stay whole on the slab but are arranged anew, and its energy is taken against the layer alone, as its own search arranged it, which needn't be the lowest way. What is added can squeeze the spectators into the rest of a small cell, which can cost more than on a wide face at this coverage. Only a metal atom that is added, bare or in a complex, may bond to spectators, and not if one of its ligands is their like. Any other bond to one counts as another species, and so as another step. Whether such a layer would form, or last at a process's temperature, isn't tested here. Each reactant and product is at its lowest found, in a cell of its own with the whole layer. But AlH3(N(CH3)3)* was sought by landing the free molecule, so a lower form may lie behind a barrier. A path may pass through such a form, and the values still count from the given one.", "the_layer_alone_in_rev-vdW-DF2": {"copies_by_their_bonds": {"N to 2 Mo": 4}}, "search": "The learned potential PET-MAD began 18 scans and 40 guesses with the bonds half made, tried tops in 80 further arrangements of the spectators, and refined the lowest. DFT tried 3 of its lowest paths, and a lower one may exist. Moves between sites, of the spectators too, are taken to be faster than the step.", "known_errors": ["Against 15 barriers of small molecules on Ru, Rh, Ir and NiAl, derived from measurements (three are those of functionals that match molecular beams, one of them RPBE), the mean absolute error was 0.41 eV (46% of the mean size) in rev-vdW-DF2, 0.50 (55%) in r²SCAN+rVV10, 0.35 (39%) in optB88-vdW and 0.16 (18%) in RPBE. On average rev-vdW-DF2 put the 7 from the gas 0.56 eV (77%) too low, the 5 splittings on the surface 0.29 eV (31%) too low and the 3 recombinations 0.28 eV (22%) too high. In rev-vdW-DF2, 29 differences between them of over 0.2 eV (0.87 on average) were 58% off, and 86% had the right sign. So rev-vdW-DF2 missed our pass mark (0.2 eV and 25%, with differences under 50% off and 85% right in sign). RPBE met it. Trends between faces are barely tested. No measured case had a halogen, a precursor or a large ligand, or was on Mo or a silicide.", "In all 26 whole reactions that were checked against tabulated enthalpies (of metal halides, carbonyls and RuO₄), all four methods put the way from the gaseous precursor to the film too far uphill, by a mean 1.6 to 1.9 eV a molecule (47% to 57% of the mean size). Their spread doesn't show this error, and how it's shared among the steps is unknown.", "That check is of clean faces. Among spectators only two values were checked, water's binding among O on Ru and CO's barrier to burning among O on Rh (with 0.44 of a layer, against the measured 0.5), and the mean absolute error was 0.18 eV (20% of the mean size) in rev-vdW-DF2, 0.33 (37%) in r²SCAN+rVV10, 0.18 (21%) in optB88-vdW and 0.27 (30%) in RPBE. These are too few for a pass.", "A lower arrangement may exist. A fragment that is no step's reactant has seldom had such a start.", "Of 161 random states and tops on covered faces, a search twice as long from another seed found one lower by over 0.1 eV for 29 (18%), by 1.12 eV at most, and only a higher one for 25. It found one for 1 of the 2 that had none.", "In 14 random cases with no spin in the narrower cells, VASP's r²SCAN+rVV10 gave the saddles' heights over their two ends within 0.008 eV of this program's on average (1.0% of their mean size), and 0.04 eV at worst."], "outcome": "The top is a saddle that was converged on DFT's forces, with a negative curvature along its mode. DFT relaxations from its two sides gave the structures before and after it. Those could stop at 0.05 eV/Å, so either may be a shelf and no true minimum.", "top_above_the_reactants_eV": {"covered": {"rev-vdW-DF2": 0.05, "r²SCAN+rVV10": 0.06, "optB88-vdW": 0.05, "RPBE": 0.07, "range": "0.02 eV, of values near zero (0.01 eV without RPBE)"}, "clean": {"rev-vdW-DF2": 0.08, "r²SCAN+rVV10": 0.07, "optB88-vdW": 0.1, "RPBE": 0.08}}, "top_above_the_free_molecule_eV": {"covered": {"rev-vdW-DF2": -2.21, "r²SCAN+rVV10": -2.61, "optB88-vdW": -2.15, "RPBE": -0.46, "range": "2.15 eV, 116% of their mean size (0.46 eV without RPBE)", "signs": "agree"}, "clean": {"rev-vdW-DF2": -3.46, "r²SCAN+rVV10": -3.88, "optB88-vdW": -3.33, "RPBE": -2.51}}, "rise_of_the_top_from_the_clean_face_eV": {"rev-vdW-DF2": 1.25, "r²SCAN+rVV10": 1.27, "optB88-vdW": 1.18, "RPBE": 2.05, "range": "0.87 eV, 61% of their mean size (0.09 eV without RPBE)", "signs": "agree"}, "entrance": "PET-MAD pressed the molecule through the layer onto the slab and lifted it off in several ways, and DFT relaxed only the highest point of the lowest one or two, with the height of its centre held and springs that keep its bonds from stretching far, which can raise it. A point whose layer then moved by over 0.8 Å is passed over, so the easiest way in may be lower. It lay 5.8 Å from the slab, and at -0.15 eV against the free molecule in rev-vdW-DF2. So no clear barrier over the gas was seen, but the potential may hide one further in.", "rates": {"about": "By transition-state theory, at kT/h over the highest in free energy of the top and the two sides, with no tunnelling, diffusion or count of equivalent paths. Where two fragments meet, a constant is per site, and is to be multiplied by both coverages. The adsorbate's atoms vibrate harmonically on a rigid slab, with imaginary modes and those under 50 cm⁻¹ raised to that, which understates the entropy of what is loosely bound. They leave out the layer's own vibrations and the entropy of its arrangements. The products apart have no energy here, so no rise to them is counted.", "°C": [200, 300, 400], "forward": {"rev-vdW-DF2_zero_point_change_to_the_top_eV": -0.06, "rev-vdW-DF2_prefactor_over_the_top_at_300_°C_per_s": "7.0e+12", "log10_rate_constant_per_s": {"rev-vdW-DF2": [12.9, 13.0, 13.0], "r²SCAN+rVV10": [12.8, 12.9, 12.9], "optB88-vdW": [12.9, 12.9, 13.0], "RPBE": [12.6, 12.7, 12.8], "range": [0.3, 0.3, 0.2], "range_without_RPBE": [0.1, 0.1, 0.1]}}, "from_the_gas": {"about": "Of an ideal gas that is trapped at every collision, and then either leaves or takes this step, on 15 sites a nm². It assumes a free way to where the path begins, which may be a ready hole in the layer, so the real chance may be orders of magnitude lower.", "collisions_per_site_and_s_at_10_Pa": [8600.0, 7800.0, 7200.0], "log10_chance_per_collision_if_the_way_in_is_free": {"rev-vdW-DF2": [0.0, 0.0, 0.0], "r²SCAN+rVV10": [0.0, 0.0, 0.0], "optB88-vdW": [0.0, 0.0, 0.0], "RPBE": [-0.4, -1.0, -1.5], "range": [0.4, 1.0, 1.5], "range_without_RPBE": [0.0, 0.0, 0.0]}}}, "in_rev-vdW-DF2": {"apart": {"AlH3(N(CH3)3)*": "Al to 3 Mo; H to 1 Mo (×3)"}, "along_the_path": {"before": {"eV_against_the_top_on_the_structures_mesh": -0.08, "parting_Al1–H15_Å": 1.8, "bonded": "Al to 3 Mo; H to 1 Mo (×3)"}, "top": {"eV_against_the_top_on_the_structures_mesh": 0.0, "parting_Al1–H15_Å": 2.0, "bonded": "Al to 3 Mo; H to 1 Mo (×3)"}, "after": {"eV_against_the_top_on_the_structures_mesh": -0.16, "parting_Al1–H15_Å": 2.83, "bonded": "Al to 3 Mo; H to 3 Mo; H to 1 Mo (×2)"}}, "at_the_top": {"bonds_to_the_slab_Å": {"Al1–Mo(s)": [2.55, 2.58, 2.64], "H15–Mo(s)": [1.86], "H16–Mo(s)": [1.86], "H17–Mo(s)": [1.88]}, "own_bonds_Å": {"Al1–N6": 2.06, "C2–N6": 1.48, "N6–C7": 1.48, "N6–C11": 1.49, "Al1–H15": 2.0, "Al1–H16": 1.86, "Al1–H17": 1.74}, "bader_charge_e": -0.09, "bader_charges_e": {"Al1": 1.77, "C2": 0.28, "N6": -1.13, "C7": 0.28, "C11": 0.27}, "work_function_eV": {"the_layer_alone": 3.21, "with_it": 2.25}, "wavenumbers_cm-1": "321i 47 67 101 136 162 171 248 261 270 292 310 384 413 416 424 484 514 570 807 844 982 987 1040 1083 1084 1209 1216 1228 1234 1372 1385 1387 1407 1415 1421 1427 1435 1436 1447 1453 1463 2918 2922 2930 3006 3009 3012 3044 3050 3069", "to_the_nearest_spectators_Å": ["H17–H(l) 2.19", "H3–H(l) 2.41", "H12–C(l) 2.62"], "structure_Å": "Al1 0.00 0.00 1.86; C2 1.35 -0.39 4.48; H3 2.22 0.00 3.94; H4 1.42 -0.13 5.55; H5 1.31 -1.48 4.37; N6 0.11 0.20 3.90; C7 -1.09 -0.40 4.53; H8 -1.08 -1.49 4.36; H9 -1.99 0.03 4.07; H10 -1.09 -0.20 5.62; C11 0.12 1.66 4.16; H12 1.03 2.09 3.71; H13 0.12 1.85 5.25; H14 -0.76 2.12 3.69; H15 1.97 0.11 1.53; H16 -1.68 0.79 1.82; H17 -0.46 -1.68 1.78; Mo(s) 1.40 0.88 -0.08; Mo(s) -1.50 0.94 -0.02; Mo(s) -0.46 -1.72 -0.10; H(l) -2.04 -2.77 2.84; H(l) 4.56 -0.17 3.36; C(l) 0.89 4.47 2.61"}}, "doubts": ["Some of these results are doubtful; see the notes after them."], "notes_on_the_results": {"doubts": ["On PET-MAD 10 of 56 starts of AlH3(N(CH3)3)* broke up, so it may split where it reaches the slab, as most of those starts put it in a ready hole in the layer. Its state is only the lowest that stayed whole.", "In rev-vdW-DF2 1 of 3 starts of AlH3(N(CH3)3)* on the clean face didn't stay as they were. The lowest of those became AlH2(N(CH3)3)* + H*, 0.11 eV above the given state, which may be short-lived.", "On PET-MAD 71 of 112 starts of AlH3(N(CH3)3)* on the clean face broke up, so it may split as it lands. Its state is only the lowest that stayed whole."]}, "run_times": ["a search for a fragment's layers with the learned potential PET-MAD (136 atoms): 2,316 s on 16 vCPUs (AMD EPYC).", "anneals by molecular dynamics, and relaxations with a learned potential, and not DFT (100 atoms): 126 s on one shared H100.", "relaxations with a learned potential, and not DFT (100 atoms): 2 s on one shared H100.", "rev-vdW-DF2 relaxation of a slab in our DFT code, 5 runs (100 atoms): 68 to 302 s each on 16 vCPUs (AMD EPYC, Intel Xeon).", "rev-vdW-DF2 single point on a slab in our DFT code, with a search for lower electronic states, 3 runs (100 to 117 atoms): 123 to 483 s each on 16 vCPUs (AMD EPYC, Intel Xeon).", "a search for a fragment's poses with the learned potential PET-MAD (81 atoms): 736 s on 16 vCPUs (Intel Xeon).", "a search for a step's saddles with the learned potential PET-MAD, 2 runs (81 to 117 atoms): 542 to 1,418 s each on 16 vCPUs (AMD EPYC).", "a search for a fragment's poses among spectators with the learned potential PET-MAD (117 atoms): 1,405 s on 16 vCPUs (Intel Xeon).", "rev-vdW-DF2 search for a saddle and its ends in our DFT code, with the learned potential PET-MAD choosing the steps (117 atoms): 948 s on 16 vCPUs (Intel Xeon).", "r²SCAN+rVV10 single point on a slab in our DFT code, with a search for lower electronic states, 2 runs (100 to 117 atoms): 133 to 182 s each on 16 vCPUs (AMD EPYC).", "optB88-vdW single point on a slab in our DFT code, with a search for lower electronic states, 2 runs (100 to 117 atoms): 53 to 176 s each on 16 vCPUs (AMD EPYC, Intel Xeon).", "RPBE single point on a slab in our DFT code, with a search for lower electronic states, 2 runs (100 to 117 atoms): 39 to 44 s each on 16 vCPUs (AMD EPYC).", "rev-vdW-DF2 force constants of an adsorbate by finite differences in our DFT code, 3 runs (117 atoms): 451 to 1,902 s each on 16 vCPUs (AMD EPYC, Intel Xeon)."]}